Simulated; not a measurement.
{"formula": "In2Se2S", "space_group": "I4_1md", "property": "Bader charges", "method": {"name": "r²SCAN+rVV10, with Bader's analysis of the density", "program": "our DFT code", "known_error": "In our tests on over 100 crystals, our DFT code's and VASP's mean charges of an element differed by 0.01 e in the median, and by about 0.3 e at most, in perchlorates, where our DFT code's match a calculation with all the electrons."}, "notes": ["A Bader charge is not an oxidation state: in a salt it's usually smaller, and in an alloy it also counts how the atoms share the space.", "Our own script averages the atoms' charges, and gives any maximum of the density on a bond between two like atoms of a non-metal or metalloid to those atoms.", "The remaining notes are on the crystal's structure and ground state.", "The gap in r²SCAN+rVV10 is typically 20 to 30% too narrow, by our tests."], "values": {"mean_charges_e": {"In": 1.18, "Se": -0.74, "S": -0.87}, "mean_basin_volumes_Å3": {"In": 20.6, "Se": 36.6, "S": 41.2}}, "structure": {"cell": {"a": 7.421, "c": 11.953}, "sites": [["In", "8b", 0, 0.2388, 0], ["Se", "8b", 0, 0.24, 0.2171], ["S", "4a", 0, 0, 0.6297]], "relaxed_in": "r²SCAN+rVV10", "starting_structure": "a calculated one from the Alexandria database"}, "ground_state": {"method": "r²SCAN+rVV10", "program": "our DFT code", "energy_above_hull_meV_per_atom": 86, "magnetic_order": "none"}, "notes_on_the_results": {"notes": ["The basins leave out 5% of the cell, where the density is under 0.001 electrons per bohr³."]}, "run_times": {"this_property": ["Our DFT code, r²SCAN+rVV10 single point with Bader charges (10 atoms, 5×5×5 k-mesh): 27 s on 4 vCPUs (Intel Xeon)."]}}